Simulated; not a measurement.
{"formula": "Cd2OSe", "space_group": "I-42d", "property": "shifts of the vibrations at Γ with pressure", "method": {"name": "harmonic modes at Γ, from force constants by perturbation theory in r²SCAN, in cells with 1% less and more volume, with the shape and atoms relaxed", "program": "The DFT code, with our own scripts for the modes and their slopes", "known_error": "In our tests on 14 insulators without moments, half of 62 measured slopes, all under 10 cm⁻¹ per GPa, were met within 0.4, and nine in ten within 1.1."}, "notes": ["A Grüneisen parameter is −d ln ν/d ln V, and a slope is that times the frequency over the bulk modulus, both at zero pressure and 0 K.", "Under 50 cm⁻¹ neither a Grüneisen parameter nor a slope counts as a value, since a small error in the forces can change them much.", "In our tests, two codes' Grüneisen parameters differed by up to 0.15 for lines above 170 cm⁻¹, and mostly by up to 0.4 for those from 90 to 150, and none under 90 was compared. For a line near 90 cm⁻¹ that pressure softens fast, they were −5.9 and −4.4.", "Polar modes are taken at their transverse frequencies.", "The remaining notes are on the crystal's structure and ground state.", "The gap of an oxide of Zn, Cd, In or tetravalent Sn in r²SCAN is often half the real one."], "values": {"highest_mode_slope_cm-1_per_GPa": 10.0, "highest_mode_gruneisen_parameter": 1.76, "least_gruneisen_parameter_of_modes_from_50_cm-1": -0.8, "modes": [{"frequency_cm-1": 47, "symmetry": "E", "allowed_in": "Raman and infrared", "gruneisen_parameter": null, "slope_cm-1_per_GPa": null, "kinetic_energy_and_motion": "Cd 80%, Se 19%"}, {"frequency_cm-1": 75, "symmetry": "B1", "allowed_in": "Raman", "gruneisen_parameter": -0.8, "slope_cm-1_per_GPa": -0.8, "kinetic_energy_and_motion": "Cd 75%, Se 24%"}, {"frequency_cm-1": 84, "symmetry": "B2", "allowed_in": "Raman and infrared", "gruneisen_parameter": -0.8, "slope_cm-1_per_GPa": -0.9, "kinetic_energy_and_motion": "Cd 81%"}, {"frequency_cm-1": 86, "symmetry": "E", "allowed_in": "Raman and infrared", "gruneisen_parameter": -0.5, "slope_cm-1_per_GPa": -0.6, "kinetic_energy_and_motion": "Cd 90%"}, {"frequency_cm-1": 128, "symmetry": "A2", "allowed_in": "neither Raman nor infrared", "gruneisen_parameter": 0.9, "slope_cm-1_per_GPa": 1.5, "kinetic_energy_and_motion": "Cd 100%"}, {"frequency_cm-1": 136, "symmetry": "A1", "allowed_in": "Raman", "gruneisen_parameter": 1.3, "slope_cm-1_per_GPa": 2.4, "kinetic_energy_and_motion": "Cd 100%"}, {"frequency_cm-1": 156, "symmetry": "B2", "allowed_in": "Raman and infrared", "gruneisen_parameter": 1.6, "slope_cm-1_per_GPa": 3.4, "kinetic_energy_and_motion": "Se 60%, Cd 40%"}, {"frequency_cm-1": 167, "symmetry": "E", "allowed_in": "Raman and infrared", "gruneisen_parameter": 1.9, "slope_cm-1_per_GPa": 4.2, "kinetic_energy_and_motion": "Se 70%, Cd 29%"}, {"frequency_cm-1": 182, "symmetry": "B1", "allowed_in": "Raman", "gruneisen_parameter": 1.57, "slope_cm-1_per_GPa": 3.8, "kinetic_energy_and_motion": "Se 76%, Cd 24%"}, {"frequency_cm-1": 185, "symmetry": "A2", "allowed_in": "neither Raman nor infrared", "gruneisen_parameter": 1.57, "slope_cm-1_per_GPa": 3.8, "kinetic_energy_and_motion": "Cd 100%"}, {"frequency_cm-1": 187, "symmetry": "E", "allowed_in": "Raman and infrared", "gruneisen_parameter": 1.81, "slope_cm-1_per_GPa": 4.5, "kinetic_energy_and_motion": "Se 80%, Cd 20%"}, {"frequency_cm-1": 371, "symmetry": "E", "allowed_in": "Raman and infrared", "gruneisen_parameter": 1.68, "slope_cm-1_per_GPa": 8.3, "kinetic_energy_and_motion": "O 93%; stretches Cd–O"}, {"frequency_cm-1": 391, "symmetry": "B2", "allowed_in": "Raman and infrared", "gruneisen_parameter": 2.15, "slope_cm-1_per_GPa": 11.2, "kinetic_energy_and_motion": "O 90%; stretches Cd–O"}, {"frequency_cm-1": 398, "symmetry": "E", "allowed_in": "Raman and infrared", "gruneisen_parameter": 1.65, "slope_cm-1_per_GPa": 8.7, "kinetic_energy_and_motion": "O 95%; stretches Cd–O"}, {"frequency_cm-1": 429, "symmetry": "B1", "allowed_in": "Raman", "gruneisen_parameter": 1.76, "slope_cm-1_per_GPa": 10.0, "kinetic_energy_and_motion": "O 99%; stretches Cd–O"}], "bulk_modulus_GPa": 75, "percent_change_of_axes_for_1_percent_of_volume": {"a": 0.34, "c": 0.32}}, "structure": {"cell": {"a": 5.609, "c": 10.962}, "sites": [["Cd", "8d", 0.1815, 0.25, 0.125], ["O", "4a", 0, 0, 0], ["Se", "4b", 0, 0, 0.5]], "relaxed_in": "r²SCAN", "starting_structure": "a calculated one from the Alexandria database"}, "ground_state": {"method": "r²SCAN", "program": "dft", "energy_above_hull_meV_per_atom": 84, "magnetic_order": "none"}, "notes_on_the_results": {"notes": ["A separate calculation of its harmonic spectrum, by frozen waves, found no imaginary mode at its own wavevectors."]}, "run_times": {"this_property": ["r²SCAN relaxation in a fixed cell, 5 runs (8 atoms, 245 k-points): from 16 s (1 step) to 22 s (2 steps) on 4 vCPUs (AMD EPYC), summing to 94 s.", "r²SCAN DFPT Γ-point phonons with their ground state, 4 runs (8 atoms): from 20 s (245 k-points) to 3.4 min (864 k-points) on 16 vCPUs, summing to 6.7 min.", "Together these used 1.9 vCPU-hours."]}}